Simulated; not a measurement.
{"formula": "BeAlSiO4(OH)", "space_group": "P2_1/c", "property": "infrared spectrum", "method": {"name": "r²SCAN, from the harmonic vibrations at Γ and the Born charges", "program": "dft", "known_error": "In our tests of r²SCAN on 200 measured infrared and Raman lines of 41 crystals, half of the frequencies were within 1.6% and nine in ten within 7%, soft ones worst, but no intensity was compared with a measurement."}, "notes": ["By symmetry, the optical modes are 27Ag + 27Bg, seen in Raman spectra alone; and 26Au + 25Bu, seen in infrared spectra alone.", "Only a few kinds of bond are examined in naming a mode's motion, so it may also stretch others.", "The lines are at their harmonic, transverse frequencies. Stability away from Γ wasn't calculated. Intensities are areas, averaged over directions and for a mole of the formula as it's written. A relative one has the largest as 100, and is null where symmetry forbids the line. Brackets give the direction of the field that is absorbed. Only the main shares of the kinetic energy are given.", "Harmonic stretches of bonds to H lie several per cent above the real ones.", "The remaining notes are on the crystal's structure and ground state.", "The gap in r²SCAN is typically 20 to 30% too narrow, by our tests."], "caution": "Some of these results are doubtful; see the notes after them.", "values": {"infrared_active_lines": 51, "strongest_line_cm-1": 914, "its_intensity_km_per_mol": 771, "total_intensity_km_per_mol": 6874, "highest_polar_longitudinal_frequency_cm-1": 3735, "lines": [{"frequency_cm-1": 91, "symmetry": "Au (∥ b)", "relative_intensity": 0, "raman_active": false, "kinetic_energy": "O 55%, Al 22%, Si 20%"}, {"frequency_cm-1": 115, "symmetry": "Au (∥ b)", "relative_intensity": 0, "raman_active": false, "kinetic_energy": "O 52%, Al 27%, Si 18%"}, {"frequency_cm-1": 147, "symmetry": "Ag", "relative_intensity": null, "raman_active": true, "kinetic_energy": "O 64%, Si 17%"}, {"frequency_cm-1": 177, "symmetry": "Bg", "relative_intensity": null, "raman_active": true, "kinetic_energy": "O 73%"}, {"frequency_cm-1": 180, "symmetry": "Ag", "relative_intensity": null, "raman_active": true, "kinetic_energy": "O 65%"}, {"frequency_cm-1": 183, "symmetry": "Bu (⊥ b)", "relative_intensity": 0, "raman_active": false, "kinetic_energy": "O 59%, Al 29%"}, {"frequency_cm-1": 199, "symmetry": "Bg", "relative_intensity": null, "raman_active": true, "kinetic_energy": "O 80%"}, {"frequency_cm-1": 206, "symmetry": "Au (∥ b)", "relative_intensity": 0, "raman_active": false, "kinetic_energy": "O 93%"}, {"frequency_cm-1": 231, "symmetry": "Bu (⊥ b)", "relative_intensity": 0, "raman_active": false, "kinetic_energy": "O 85%"}, {"frequency_cm-1": 238, "symmetry": "Ag", "relative_intensity": null, "raman_active": true, "kinetic_energy": "O 83%"}, {"frequency_cm-1": 256, "symmetry": "Bg", "relative_intensity": null, "raman_active": true, "kinetic_energy": "O 62%, Si 24%"}, {"frequency_cm-1": 260, "symmetry": "Ag", "relative_intensity": null, "raman_active": true, "kinetic_energy": "O 85%"}, {"frequency_cm-1": 276, "symmetry": "Bg", "relative_intensity": null, "raman_active": true, "kinetic_energy": "O 59%, Si 24%"}, {"frequency_cm-1": 290, "symmetry": "Ag", "relative_intensity": null, "raman_active": true, "kinetic_energy": "O 59%, Al 27%"}, {"frequency_cm-1": 294, "symmetry": "Bu (⊥ b)", "relative_intensity": 0, "raman_active": false, "kinetic_energy": "O 75%"}, {"frequency_cm-1": 299, "symmetry": "Au (∥ b)", "relative_intensity": 0, "raman_active": false, "kinetic_energy": "O 72%"}, {"frequency_cm-1": 309, "symmetry": "Bg", "relative_intensity": null, "raman_active": true, "kinetic_energy": "O 45%, Al 44%"}, {"frequency_cm-1": 310, "symmetry": "Bu (⊥ b)", "relative_intensity": 5, "raman_active": false, "kinetic_energy": "O 68%, Al 17%"}, {"frequency_cm-1": 318, "symmetry": "Bg", "relative_intensity": null, "raman_active": true, "kinetic_energy": "O 61%, Al 33%"}, {"frequency_cm-1": 331, "symmetry": "Bg", "relative_intensity": null, "raman_active": true, "kinetic_energy": "O 67%, Si 16%"}, {"frequency_cm-1": 340, "symmetry": "Bu (⊥ b)", "relative_intensity": 4, "raman_active": false, "kinetic_energy": "O 70%"}, {"frequency_cm-1": 341, "symmetry": "Ag", "relative_intensity": null, "raman_active": true, "kinetic_energy": "O 63%, Si 22%"}, {"frequency_cm-1": 354, "symmetry": "Ag", "relative_intensity": null, "raman_active": true, "kinetic_energy": "Al 72%, O 25%"}, {"frequency_cm-1": 367, "symmetry": "Au (∥ b)", "relative_intensity": 1, "raman_active": false, "kinetic_energy": "O 63%, Al 23%"}, {"frequency_cm-1": 371, "symmetry": "Bu (⊥ b)", "relative_intensity": 0, "raman_active": false, "kinetic_energy": "O 49%, Si 32%"}, {"frequency_cm-1": 372, "symmetry": "Au (∥ b)", "relative_intensity": 0, "raman_active": false, "kinetic_energy": "O 60%, Al 30%"}, {"frequency_cm-1": 381, "symmetry": "Au (∥ b)", "relative_intensity": 2, "raman_active": false, "kinetic_energy": "O 75%"}, {"frequency_cm-1": 382, "symmetry": "Ag", "relative_intensity": null, "raman_active": true, "kinetic_energy": "O 54%, Si 21%"}, {"frequency_cm-1": 389, "symmetry": "Bg", "relative_intensity": null, "raman_active": true, "kinetic_energy": "O 75%"}, {"frequency_cm-1": 393, "symmetry": "Au (∥ b)", "relative_intensity": 1, "raman_active": false, "kinetic_energy": "O 46%, Al 41%"}, {"frequency_cm-1": 394, "symmetry": "Bu (⊥ b)", "relative_intensity": 61, "raman_active": false, "kinetic_energy": "O 61%, Al 34%"}, {"frequency_cm-1": 397, "symmetry": "Bg", "relative_intensity": null, "raman_active": true, "kinetic_energy": "Al 43%, O 42%"}, {"frequency_cm-1": 397, "symmetry": "Ag", "relative_intensity": null, "raman_active": true, "kinetic_energy": "O 59%, Si 21%, Al 15%"}, {"frequency_cm-1": 412, "symmetry": "Bu (⊥ b)", "relative_intensity": 19, "raman_active": false, "kinetic_energy": "O 50%, H 16%"}, {"frequency_cm-1": 423, "symmetry": "Au (∥ b)", "relative_intensity": 10, "raman_active": false, "kinetic_energy": "O 62%, Si 19%"}, {"frequency_cm-1": 427, "symmetry": "Ag", "relative_intensity": null, "raman_active": true, "kinetic_energy": "O 61%, Al 17%"}, {"frequency_cm-1": 442, "symmetry": "Ag", "relative_intensity": null, "raman_active": true, "kinetic_energy": "O 82%"}, {"frequency_cm-1": 443, "symmetry": "Au (∥ b)", "relative_intensity": 36, "raman_active": false, "kinetic_energy": "O 79%"}, {"frequency_cm-1": 452, "symmetry": "Bg", "relative_intensity": null, "raman_active": true, "kinetic_energy": "O 91%"}, {"frequency_cm-1": 454, "symmetry": "Bu (⊥ b)", "relative_intensity": 1, "raman_active": false, "kinetic_energy": "O 89%"}, {"frequency_cm-1": 461, "symmetry": "Bg", "relative_intensity": null, "raman_active": true, "kinetic_energy": "O 64%, Al 18%, Si 18%"}, {"frequency_cm-1": 465, "symmetry": "Ag", "relative_intensity": null, "raman_active": true, "kinetic_energy": "O 51%, H 32%"}, {"frequency_cm-1": 491, "symmetry": "Bg", "relative_intensity": null, "raman_active": true, "kinetic_energy": "O 74%, Al 15%"}, {"frequency_cm-1": 496, "symmetry": "Bu (⊥ b)", "relative_intensity": 6, "raman_active": false, "kinetic_energy": "H 50%, O 30%", "motion": "turns OH groups"}, {"frequency_cm-1": 505, "symmetry": "Au (∥ b)", "relative_intensity": 36, "raman_active": false, "kinetic_energy": "O 74%"}, {"frequency_cm-1": 521, "symmetry": "Bg", "relative_intensity": null, "raman_active": true, "kinetic_energy": "O 56%, Al 18%"}, {"frequency_cm-1": 523, "symmetry": "Ag", "relative_intensity": null, "raman_active": true, "kinetic_energy": "O 54%, H 28%"}, {"frequency_cm-1": 532, "symmetry": "Au (∥ b)", "relative_intensity": 0, "raman_active": false, "kinetic_energy": "O 64%"}, {"frequency_cm-1": 534, "symmetry": "Bu (⊥ b)", "relative_intensity": 29, "raman_active": false, "kinetic_energy": "O 60%, Al 19%"}, {"frequency_cm-1": 539, "symmetry": "Bu (⊥ b)", "relative_intensity": 18, "raman_active": false, "kinetic_energy": "O 54%, Al 18%, Be 17%"}, {"frequency_cm-1": 546, "symmetry": "Ag", "relative_intensity": null, "raman_active": true, "kinetic_energy": "O 49%, Be 15%"}, {"frequency_cm-1": 565, "symmetry": "Au (∥ b)", "relative_intensity": 16, "raman_active": false, "kinetic_energy": "O 56%, Al 19%, Be 15%"}, {"frequency_cm-1": 574, "symmetry": "Ag", "relative_intensity": null, "raman_active": true, "kinetic_energy": "O 69%, Si 17%"}, {"frequency_cm-1": 578, "symmetry": "Bg", "relative_intensity": null, "raman_active": true, "kinetic_energy": "O 66%"}, {"frequency_cm-1": 583, "symmetry": "Au (∥ b)", "relative_intensity": 7, "raman_active": false, "kinetic_energy": "O 49%, Al 41%"}, {"frequency_cm-1": 588, "symmetry": "Ag", "relative_intensity": null, "raman_active": true, "kinetic_energy": "O 46%, Be 23%, Al 21%"}, {"frequency_cm-1": 592, "symmetry": "Bu (⊥ b)", "relative_intensity": 44, "raman_active": false, "kinetic_energy": "O 57%, Al 19%"}, {"frequency_cm-1": 598, "symmetry": "Bu (⊥ b)", "relative_intensity": 7, "raman_active": false, "kinetic_energy": "O 48%, Al 23%, Be 19%"}, {"frequency_cm-1": 602, "symmetry": "Bg", "relative_intensity": null, "raman_active": true, "kinetic_energy": "O 61%, Al 24%"}, {"frequency_cm-1": 605, "symmetry": "Ag", "relative_intensity": null, "raman_active": true, "kinetic_energy": "O 51%, Al 34%"}, {"frequency_cm-1": 617, "symmetry": "Bu (⊥ b)", "relative_intensity": 15, "raman_active": false, "kinetic_energy": "O 61%, Al 16%"}, {"frequency_cm-1": 617, "symmetry": "Bg", "relative_intensity": null, "raman_active": true, "kinetic_energy": "H 34%, O 31%, Al 20%"}, {"frequency_cm-1": 621, "symmetry": "Au (∥ b)", "relative_intensity": 0, "raman_active": false, "kinetic_energy": "O 49%, H 35%"}, {"frequency_cm-1": 649, "symmetry": "Ag", "relative_intensity": null, "raman_active": true, "kinetic_energy": "O 42%, Be 36%"}, {"frequency_cm-1": 649, "symmetry": "Au (∥ b)", "relative_intensity": 11, "raman_active": false, "kinetic_energy": "O 50%, H 36%"}, {"frequency_cm-1": 653, "symmetry": "Bu (⊥ b)", "relative_intensity": 51, "raman_active": false, "kinetic_energy": "Be 50%, O 48%", "motion": "stretches Be–O"}, {"frequency_cm-1": 653, "symmetry": "Bg", "relative_intensity": null, "raman_active": true, "kinetic_energy": "O 45%, H 39%"}, {"frequency_cm-1": 657, "symmetry": "Ag", "relative_intensity": null, "raman_active": true, "kinetic_energy": "O 63%, Be 26%", "motion": "stretches Be–O"}, {"frequency_cm-1": 665, "symmetry": "Bg", "relative_intensity": null, "raman_active": true, "kinetic_energy": "O 61%, Be 17%"}, {"frequency_cm-1": 667, "symmetry": "Au (∥ b)", "relative_intensity": 22, "raman_active": false, "kinetic_energy": "O 70%"}, {"frequency_cm-1": 678, "symmetry": "Bu (⊥ b)", "relative_intensity": 11, "raman_active": false, "kinetic_energy": "O 69%, Al 19%"}, {"frequency_cm-1": 734, "symmetry": "Au (∥ b)", "relative_intensity": 24, "raman_active": false, "kinetic_energy": "O 48%, Be 46%", "motion": "stretches Be–O"}, {"frequency_cm-1": 754, "symmetry": "Bg", "relative_intensity": null, "raman_active": true, "kinetic_energy": "Be 48%, O 41%", "motion": "stretches Be–O"}, {"frequency_cm-1": 762, "symmetry": "Au (∥ b)", "relative_intensity": 0, "raman_active": false, "kinetic_energy": "Be 73%, O 23%", "motion": "stretches Be–O"}, {"frequency_cm-1": 767, "symmetry": "Bg", "relative_intensity": null, "raman_active": true, "kinetic_energy": "Be 64%, O 33%", "motion": "stretches Be–O"}, {"frequency_cm-1": 769, "symmetry": "Ag", "relative_intensity": null, "raman_active": true, "kinetic_energy": "Be 54%, O 39%", "motion": "stretches Be–O"}, {"frequency_cm-1": 774, "symmetry": "Bu (⊥ b)", "relative_intensity": 30, "raman_active": false, "kinetic_energy": "Be 53%, O 39%", "motion": "stretches Be–O"}, {"frequency_cm-1": 805, "symmetry": "Au (∥ b)", "relative_intensity": 4, "raman_active": false, "kinetic_energy": "Be 64%, O 27%", "motion": "stretches Be–O"}, {"frequency_cm-1": 807, "symmetry": "Ag", "relative_intensity": null, "raman_active": true, "kinetic_energy": "Be 64%, O 32%", "motion": "stretches Be–O"}, {"frequency_cm-1": 807, "symmetry": "Bu (⊥ b)", "relative_intensity": 51, "raman_active": false, "kinetic_energy": "Be 62%, O 33%", "motion": "stretches Be–O"}, {"frequency_cm-1": 812, "symmetry": "Bg", "relative_intensity": null, "raman_active": true, "kinetic_energy": "Be 62%, O 23%", "motion": "stretches Be–O"}, {"frequency_cm-1": 871, "symmetry": "Bu (⊥ b)", "relative_intensity": 17, "raman_active": false, "kinetic_energy": "O 94%", "motion": "stretches Si–O"}, {"frequency_cm-1": 883, "symmetry": "Ag", "relative_intensity": null, "raman_active": true, "kinetic_energy": "O 76%, Si 21%", "motion": "stretches Si–O"}, {"frequency_cm-1": 888, "symmetry": "Au (∥ b)", "relative_intensity": 13, "raman_active": false, "kinetic_energy": "O 78%", "motion": "stretches Si–O"}, {"frequency_cm-1": 891, "symmetry": "Bu (⊥ b)", "relative_intensity": 84, "raman_active": false, "kinetic_energy": "O 61%, Si 36%", "motion": "stretches Si–O"}, {"frequency_cm-1": 893, "symmetry": "Bg", "relative_intensity": null, "raman_active": true, "kinetic_energy": "O 70%, Si 26%", "motion": "stretches Si–O"}, {"frequency_cm-1": 894, "symmetry": "Au (∥ b)", "relative_intensity": 29, "raman_active": false, "kinetic_energy": "O 58%, Si 33%", "motion": "stretches Si–O"}, {"frequency_cm-1": 907, "symmetry": "Ag", "relative_intensity": null, "raman_active": true, "kinetic_energy": "O 81%, Si 16%", "motion": "stretches Si–O"}, {"frequency_cm-1": 909, "symmetry": "Au (∥ b)", "relative_intensity": 48, "raman_active": false, "kinetic_energy": "O 62%, Si 36%", "motion": "stretches Si–O"}, {"frequency_cm-1": 914, "symmetry": "Bu (⊥ b)", "relative_intensity": 100, "raman_active": false, "kinetic_energy": "O 59%, Si 39%", "motion": "stretches Si–O"}, {"frequency_cm-1": 930, "symmetry": "Bg", "relative_intensity": null, "raman_active": true, "kinetic_energy": "O 73%", "motion": "stretches Si–O"}, {"frequency_cm-1": 931, "symmetry": "Au (∥ b)", "relative_intensity": 0, "raman_active": false, "kinetic_energy": "O 60%, Si 30%", "motion": "stretches Si–O"}, {"frequency_cm-1": 976, "symmetry": "Ag", "relative_intensity": null, "raman_active": true, "kinetic_energy": "O 68%, Si 31%", "motion": "stretches Si–O"}, {"frequency_cm-1": 981, "symmetry": "Bg", "relative_intensity": null, "raman_active": true, "kinetic_energy": "O 64%, Si 30%", "motion": "stretches Si–O"}, {"frequency_cm-1": 1012, "symmetry": "Bg", "relative_intensity": null, "raman_active": true, "kinetic_energy": "O 53%, Si 29%, H 16%", "motion": "stretches Si–O"}, {"frequency_cm-1": 1025, "symmetry": "Ag", "relative_intensity": null, "raman_active": true, "kinetic_energy": "O 60%, Si 34%", "motion": "stretches Si–O"}, {"frequency_cm-1": 1027, "symmetry": "Bu (⊥ b)", "relative_intensity": 2, "raman_active": false, "kinetic_energy": "O 51%, Si 36%", "motion": "stretches Si–O"}, {"frequency_cm-1": 1059, "symmetry": "Ag", "relative_intensity": null, "raman_active": true, "kinetic_energy": "H 80%", "motion": "turns OH groups"}, {"frequency_cm-1": 1065, "symmetry": "Bu (⊥ b)", "relative_intensity": 11, "raman_active": false, "kinetic_energy": "H 75%", "motion": "turns OH groups"}, {"frequency_cm-1": 1074, "symmetry": "Au (∥ b)", "relative_intensity": 19, "raman_active": false, "kinetic_energy": "H 72%", "motion": "turns OH groups"}, {"frequency_cm-1": 1122, "symmetry": "Bg", "relative_intensity": null, "raman_active": true, "kinetic_energy": "H 50%, O 26%, Be 19%", "motion": "turns OH groups"}, {"frequency_cm-1": 3723, "symmetry": "Bu (⊥ b)", "relative_intensity": 34, "raman_active": false, "kinetic_energy": "H 94%", "motion": "stretches O–H"}, {"frequency_cm-1": 3723, "symmetry": "Ag", "relative_intensity": null, "raman_active": true, "kinetic_energy": "H 94%", "motion": "stretches O–H"}, {"frequency_cm-1": 3732, "symmetry": "Au (∥ b)", "relative_intensity": 8, "raman_active": false, "kinetic_energy": "H 94%", "motion": "stretches O–H"}, {"frequency_cm-1": 3735, "symmetry": "Bg", "relative_intensity": null, "raman_active": true, "kinetic_energy": "H 94%", "motion": "stretches O–H"}]}, "structure": {"cell": {"a": 4.632, "b": 14.328, "c": 4.778, "beta": 100.26}, "sites": [["Be", "4e", 0.043, 0.1989, 0.3262], ["Al", "4e", 0.4574, 0.555, 0.2486], ["H", "4e", 0.512, 0.2043, 0.4783], ["Si", "4e", 0.0362, 0.6004, 0.6771], ["O", "4e", 0.0261, 0.7002, 0.8434], ["O", "4e", 0.1517, 0.6229, 0.3789], ["O", "4e", 0.2631, 0.5324, 0.8815], ["O", "4e", 0.2891, 0.0532, 0.8991], ["O", "4e", 0.3789, 0.168, 0.3418]], "relaxed_in": "r²SCAN", "starting_structure": "a measured one from the Crystallography Open Database"}, "ground_state": {"method": "r²SCAN", "program": "dft", "energy_above_hull_meV_per_atom": 0, "magnetic_order": "none"}, "notes_on_the_results": {"notes": ["The second strongest line, at 891 cm⁻¹, is 84% as strong as the strongest, so a small error could make them change places.", "The Born charges, as means over directions and each element's atoms, are 1.89 for Be, 3.05 for Al, 0.49 for H, 3.21 for Si and −1.73 for O. A line's dipole needn't follow from the mean Born charges, since their principal values run from −2.51 to −1.11 for O."]}, "run_times": {"this_property": ["r²SCAN DFPT Γ-point phonons, permittivity and Born charges with their ground state (36 atoms, 30 k-points, further k-points of its own for the field's response): 2.2 min on 16 vCPUs (Intel Xeon)."]}}